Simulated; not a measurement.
{"formula": "Ca2Ge3O8", "space_group": "C2/m", "property": "point defect", "of": {"defect": "Co on Ge's site", "site": ["Ge", "2a", 0, 0, 0]}, "method": {"name": "r²SCAN supercell at one k-point, searched from several starting structures in PBEsol, corrected for its size, and set against HSE06's band edges", "program": "VASP 6.6.1, with our DFT code for the band edges and the permittivity, and pydefect 0.10.1 for the correction", "known_error": "Twenty-nine levels of Ti to Cu, nearly all in tetrahedral semiconductors, were 0.2 eV from measured ones on average, but both in gaps of over 3.5 eV were 0.8 too high; formation energies were 0.5 eV off for Schottky and Frenkel pairs, nearly all in halides, and a like calculation of neutral oxygen vacancies was 0.8 eV off."}, "notes": ["The remaining notes are on the crystal's structure and ground state.", "The gap in r²SCAN is typically 20 to 30% too narrow, by our tests."], "caution": "Some of these results are doubtful; see the notes after them.", "structure": {"cell": {"a": 11.143, "b": 5.88, "c": 4.92, "beta": 110.17}, "sites": [["Ca", "4i", 0.2771, 0, 0.8354], ["Ge", "2a", 0, 0, 0], ["Ge", "4h", 0, 0.2642, 0.5], ["O", "4i", 0.0972, 0, 0.4031], ["O", "4i", 0.3948, 0, 0.5387], ["O", "8j", 0.0983, 0.2205, 0.8899]], "relaxed_in": "r²SCAN", "starting_structure": "a calculated one from the Open Quantum Materials Database"}, "values": {"host_band_gap_eV": 5.06, "stable_charges": [1, 0, -1, -2], "transition_levels": [{"charges": "+1/0", "above_valence_band_eV": 0.77, "below_conduction_band_eV": 4.29}, {"charges": "0/-1", "above_valence_band_eV": 2.57, "below_conduction_band_eV": 2.48}, {"charges": "-1/-2", "above_valence_band_eV": 4.91, "below_conduction_band_eV": 0.15}], "formation_energy_with_fermi_level_at_valence_band_top_eV": {"+1": -0.3, "0": 0.47, "-1": 3.04, "-2": 7.94}, "formation_energy_with_fermi_level_in_mid_gap_eV": 0.47, "growth_for_these_energies": {"favours_the_defect": "most", "chemical_potentials_from_elements_at_0_K_eV": {"Co": -1.72, "Ge": -3.4}, "in_equilibrium_with": ["the phases into which the crystal would decompose, in its place", "O₂ gas at 1000 K and 1 bar", "solid CaGe₂O₅ from the Materials Project", "solid CaGeO₃ from the Materials Project", "solid Co₃O₄ from the Materials Project"]}, "unpaired_electrons": {"+1": 2, "0": 1, "-1": 0, "-2": 3}, "capture_of_a_carrier": {"charge_before": -1, "captures": "hole", "zero_phonon_line_eV": 2.57, "relaxation_energy_eV": 0.73, "mean_phonon_energy_meV": 71, "huang_rhys_factor": 10.2, "classical_barrier_to_nonradiative_capture_eV": 1.17, "emission_peak_if_radiative_eV": 1.85, "emission_width_at_300_K_eV": 0.57}}, "ground_state": {"method": "r²SCAN", "program": "our DFT code", "energy_above_hull_meV_per_atom": 18, "magnetic_order": "none"}, "notes_on_the_results": {"notes": ["Charges from +1 to −3 were calculated, in a supercell of 78 atoms whose images lie 9.8 Å apart. There, at one mean-value k-point, away from Γ, VASP relaxed 25 defect structures with PBEsol, and then, with r²SCAN, the best at each charge that the defect held. A relaxation stops, often at its first step in the second functional, once it is predicted to gain under 4 meV more in the first or 8 meV in the second, and that gain is counted. One that runs out of steps may have up to 50 meV left. The size correction (after Kumagai and Oba) uses a static permittivity of 8.2 to 12.4 by axis. Of two sites it is on the one that is lowest at a charge of −1, by 0.21 eV in PBEsol. Its other charges were started only there, and on another site its levels may differ.", "Aligned by the mean electrostatic potential, HSE06's valence-band top lies 0.85 eV below r²SCAN's, and its conduction-band bottom 0.35 eV above r²SCAN's, whose gap is 3.87 eV with the supercell's settings. Unless it is said below, a deep level stays put while those edges move, so its depth changes by that edge's shift.", "At a charge of −1, it has 6 O at 1.91 Å, where Ge had 6 O at 1.90 Å. At a charge of −2, with three unpaired electrons and 88% of the atoms' spin on one Co, it has 6 O at 2.04 Å, where Ge had 6 O at 1.90 Å. At a charge of 0, with one unpaired electron and 79% of the atoms' spin on one Co, it has 6 O at 1.85 to 1.90 Å, where Ge had 6 O at 1.90 Å. At a charge of +1, with two unpaired electrons and 75% of the atoms' spin on one Co, it has 6 O at 1.85 Å, where Ge had 6 O at 1.90 Å.", "These energies put the crystal 18 meV per atom above its competing phases of other formulas, which is within the functional's error, so it is taken as level with them, which narrows the chemical potentials' range or fixes them.", "At a charge of −1 the defect can capture a hole from the valence-band top, which frees 2.57 eV. The atoms then move, by 1.0 amu^½ Å in mass-weighted distance, and give 0.73 eV to phonons, so the emission peaks at 1.85 eV. Of that relaxation, 0.39 eV is the correction for the cell's size, mostly for the ions' polarisation beyond it. The motion and its forces are only those within the cell. By the forces that set off that motion, the phonons' mean energy is 71 meV, and so the Huang–Rhys factor is 10. That makes the band 0.54 eV wide at half its height in the cold, and 0.57 eV at 300 K. The two states' parabolas cross 1.2 eV up, which is the classical barrier to capture without light. Any error in HSE06's gap passes into these energies. Stiff modes rule the phonons' mean energy, so the Huang–Rhys factor is a lower bound. This isn't the light of a transition within Co's own d or f shells, which wasn't calculated. The hole is taken from its band's edge, though by this method it first traps itself in this crystal, by 0.81 eV, which would lower the zero-phonon line by as much. In our tests in GaN, this method's emission peaks were 0.15 to 0.9 eV too low.", "At a charge of −3 at least one starting structure didn't settle, or rearranged the whole cell, and is left out. Where Co has a partly filled d or f shell, its levels are less sure, since r²SCAN misplaces such a shell. That near the conduction-band bottom, and at so high a charge, (−1/−2) may not lie in the gap at all, given the error of the correction for the cell's size.", "O₂ is taken as no richer than at 1000 K and 1 bar, and all else is at 0 K. With the Fermi level less than 0.30 eV above the valence-band top, or less than 2.02 eV below the conduction-band bottom, its energy is below zero, so it would form until it had pushed the Fermi level back.", "The level (+1/0) lies inside r²SCAN's own valence band, and would leave the gap if it moved with that edge to HSE06's. The level (−1/−2) lies inside r²SCAN's own conduction band, and would leave the gap if it moved with that edge to HSE06's. By this method, the last hole at a charge of +1 is bound hardly more deeply, if at all, than one that traps itself in the perfect crystal, which gains 0.81 eV with its self-interaction avoided. So it may belong or pass to the host, and that charge may not be stable. Only the nearest neighbours are listed, so longer bonds may be left out. HSE06 often makes so wide a gap too narrow, by a few tenths of an eV or, in the widest, by over 2 eV, so levels may lie further from one edge or both than is given, and one just inside the true gap may be missed. The edges' error also passes into the formation energies of charged states, and of those with a shallow or localised carrier."]}, "run_times": {"this_property": ["Our DFT code, r²SCAN single point (13 atoms, 60 k-points): 5 s on 4 vCPUs (Intel Xeon).", "Our DFT code, HSE06 single point with band energies (13 atoms, 32 k-points, bands at 4 k-points): 42 s on 16 vCPUs (AMD EPYC).", "Our DFT code, r²SCAN single point with band energies (13 atoms, 135 k-points, bands at 4 k-points): 11 s on 4 vCPUs (AMD EPYC).", "Our DFT code, r²SCAN DFPT Γ-point phonons, permittivity and Born charges with their ground state (13 atoms, 60 k-points, further k-points of its own for the field's response): 46 s on 4 vCPUs (Intel Xeon 6975P-C).", "pydefect, finite-size charge corrections, 28 runs: 2 to 3 s each on 4 vCPUs, summing to 67 s.", "Its runs, timed or not, include those on the perfect crystal, and any on an element, but not those behind its hull of competing phases."]}}